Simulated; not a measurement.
{"formula": "MnAs", "space_group": "P6_3/mmc", "property": "relaxed structure and ground state", "method": {"name": "vdW-DF3-opt2", "program": "VASP 6.6.1", "in_general": "The crystal is relaxed with density functional theory in VASP, a plane-wave PAW code, using vdW-DF3-opt2, a nonlocal van der Waals functional, with spin. DFT starts from a learned potential's guess (PET-MAD or PET-OMat) where that lies near the starting structure, and from the starting structure too where the guess goes far. A few collinear magnetic orders are tried wherever a moment survives, and the relaxation keeps the starting symmetry unless such an order lowers it. All this is at 0 K, for perfectly ordered crystals, without zero-point energy, spin–orbit coupling or a Hubbard U. VASP gives the energies, forces and stresses, and our own optimiser moves the atoms and the cell, with the stress corrected for the finite cutoff.", "caveats": ["This functional's exchange is a GGA's, which makes a magnetic insulator's gap far too narrow, or closes it. In our test rev-vdW-DF2 gave NiCl₂ 1.0 eV, where HSE06 gave 4.2.", "It is sometimes given in P6₃mc, a subgroup of this structure's P6₃/mmc."]}, "notes": ["This functional's exchange is a GGA's, which makes a magnetic insulator's gap far too narrow, or closes it. In our test rev-vdW-DF2 gave NiCl₂ 1.0 eV, where HSE06 gave 4.2."], "values": {"volume_Å3_per_atom": 15.22, "density_g_per_cm3": 7.08, "formation_energy_eV_per_atom": -0.225, "band_gap_eV": 0.0, "magnetic_order": "antiferromagnetic", "net_spin_moment_μB_per_formula_unit": 0.0, "largest_atomic_spin_moment_μB": 2.53}, "structure": {"cell": {"a": 3.621, "c": 5.362}, "sites": [["Mn", "2a", 0, 0, 0], ["As", "2c", "1/3", "2/3", 0.25]], "relaxed_in": "vdW-DF3-opt2", "starting_structure": "a measured one from the Crystallography Open Database", "before_relaxation": {"space_group": "P6_3/mmc", "cell": {"a": 3.71, "c": 5.691}, "sites": [["Mn", "2a", 0, 0, 0], ["As", "2c", "1/3", "2/3", 0.25]]}}, "measured": ["Measured at an unlisted temperature: a = 3.710 Å and c = 5.691 Å (Wyckoff, Crystal Structures, volume 1, 1963; COD 9008898). That cell is probably in the old kX units, and so may be 0.2% too short. The relaxed volume is 10.2% smaller."], "notes_on_the_results": {"notes": ["Relaxed MnAs: space group P6_3/mmc, 4 atoms in the primitive cell, 15.22 Å³ per atom, 7.08 g/cm³", "Neighbours: Mn has 6 As at 2.48 Å and 2 Mn at 2.68 Å [MnAs₆ octahedron, angles 86 to 94°]. As has 6 Mn at 2.48 Å.", "Formation energy: −0.225 eV per atom, from antiferromagnetic fcc Mn (space group Fm-3m, not its usual form) and grey As (space group R-3m).", "Magnetism: undecided, since the lowest states are too close to rank with confidence. One has a net moment of 2.7 μB per formula unit, and the results here are for another, which is antiferromagnetic, with no net moment. Spins are opposed in half of the Mn–Mn pairs at 2.68 Å and in none at 3.62 Å. The spins form (001) layers 2.7 Å apart, two up and two down. The moments within atomic spheres, whose radii are about 0.4 of each atom's shortest bond and so grow with it, are Mn ±2.53; As ±0.09 and 0.00 μB.", "This is the lowest state found from 15 collinear starts. On the structure relaxed from parallel spins, rougher runs with fewer k-points give the states these energies in meV per Mn, by the share of Mn–Mn pairs that are opposed: parallel, 0; this order (half at 2.73 Å, none at 3.61 Å and none at 6.25 Å), +2.1; none at 2.73 Å, 1/3 at 3.61 Å and 2/3 at 6.25 Å, +13.1; none at 2.73 Å, 2/3 at 3.61 Å and 1/3 at 6.25 Å, +47; all at 2.73 Å, none at 3.61 Å and none at 6.25 Å, +48. With each relaxed and with the full k-points, this state lies 2.5 meV per Mn below parallel spins. The list leaves out further states, from +48 up.", "Band gap (vdW-DF3-opt2): none, so it is a metal. The density of states at the Fermi level, averaged over about 0.1 eV, is 0.67 per eV per atom."]}, "run_times": {"this_calculation": ["The learned potential PET-OMat, first guess at the structure, which DFT may not use (4 atoms): 8 s on 4 vCPUs (Intel Xeon).", "VASP, vdW-DF3-opt2 single point, 18 runs: from 28 s (4 atoms, 100 k-points, spin-polarised, light settings) to 4.0 min (8 atoms, 1,125 k-points, spin-polarised) on 16 vCPUs, summing to 26 min.", "VASP, vdW-DF3-opt2 single point, 3 runs (16 atoms, 216 k-points, spin-polarised, light settings): 3.6 to 4.5 min each on 32 vCPUs, summing to 12 min.", "The learned potential PET-OMat, finite-difference Hessian to precondition DFT's relaxation, 6 runs: from 8 s to 11 s (both of those: 4 atoms) on 4 vCPUs, summing to 52 s.", "VASP, vdW-DF3-opt2 relaxation, 6 runs (spin-polarised): from 2.5 min (4 atoms, 384 k-points, 4 steps) to 12 min (8 atoms, 1,125 k-points, 4 steps) on 16 vCPUs, summing to 35 min.", "VASP, vdW-DF3-opt2 single point with band energies (8 atoms, 1,125 k-points, bands at 101 k-points, spin-polarised): 6.6 min on 16 vCPUs (Intel Xeon).", "Together these used 25 vCPU-hours."]}}